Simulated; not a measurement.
{"formula": "Mg5AgIn2Ga2", "space_group": "P4/mbm", "property": "Bader charges", "method": {"name": "r²SCAN, with Bader's analysis of the density", "program": "our DFT code", "known_error": "In our tests on over 100 crystals, our DFT code's and VASP's mean charges of an element differed by 0.01 e in the median, and by about 0.3 e at most, in perchlorates, where our DFT code's match a calculation with all the electrons."}, "notes": ["A Bader charge is not an oxidation state: in a salt it's usually smaller, and in an alloy it also counts how the atoms share the space.", "Our own script averages the atoms' charges, and gives any maximum of the density on a bond between two like atoms of a non-metal or metalloid to those atoms.", "Electrons between the atoms, as in an electride, count as an atom's unless the density has a maximum there."], "structure": {"cell": {"a": 11.78, "c": 3.078}, "sites": [["Mg", "2c", 0, 0.5, 0.5], ["Mg", "8j", 0.0213, 0.201, 0.5], ["Ag", "2a", 0, 0, 0], ["In", "4g", 0.1945, 0.6945, 0], ["Ga", "4g", 0.3632, 0.8632, 0]], "relaxed_in": "r²SCAN", "starting_structure": "a calculated one from the Alexandria database"}, "values": {"mean_charges_e": {"Mg": 1.46, "Ag": -2.32, "In": -0.59, "Ga": -1.9}, "mean_basin_volumes_Å3": {"Mg": 7.9, "Ag": 38.9, "In": 33.0, "Ga": 34.6}}, "ground_state": {"method": "r²SCAN", "program": "our DFT code", "energy_above_hull_meV_per_atom": 81, "magnetic_order": "none"}, "run_times": {"this_property": ["Our DFT code, r²SCAN single point with Bader charges (20 atoms, 198 k-points): 30 s on 16 vCPUs (Intel Xeon)."]}}